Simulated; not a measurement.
{"formula": "Cs2RbPdF6", "space_group": "I4/mmm", "property": "magnetic ground state among collinear orders", "method": {"name": "r²SCAN", "program": "dft", "known_error": "On insulators without a U in our tests, it told rightly whether a magnet has a net moment or is an antiferromagnet in 124 of 135, missed measured ordered moments by 0.4 μB on average, and gave an order to 9 of 22 that really have none. Its competing phases and elements may have used any of our builds. Put on one zero, their energies agreed within 0.13 meV per atom in nine of ten, but about one magnetic run in fifty ended in another state."}, "notes": ["The moments are spins alone, and a site's is that within a sphere whose radius is about 0.4 of its atom's shortest bond.", "A label such as F1 counts that element's sites, in the structure's order."], "caution": "Some of these results are doubtful; see the notes after them.", "values": {"magnetic_order": "antiferromagnetic", "kind_of_order_is_decided_in_this_method": true, "net_moment_μB_per_formula_unit": 0.0, "site_moments_μB": {"Pd": [0.61, -0.61], "F1": [0.12, -0.12]}, "list_of_orders": [{"order": "the ground state's order (spins opposed in half of the Pd–Pd pairs at 6.50 Å and half at 6.66 Å)", "energy_meV_per_magnetic_atom": -0.9}, {"order": "spins opposed in none of the Pd–Pd pairs at 6.50 Å and all at 6.66 Å", "energy_meV_per_magnetic_atom": 0.0}, {"order": "spins opposed in all of the Pd–Pd pairs at 6.50 Å and half at 6.66 Å", "energy_meV_per_magnetic_atom": 0.0}, {"order": "parallel spins", "energy_meV_per_magnetic_atom": 0}]}, "structure": {"cell": {"a": 6.497, "c": 9.636}, "sites": [["Cs", "4d", 0, 0.5, 0.25], ["Rb", "2a", 0, 0, 0], ["Pd", "2b", 0, 0, 0.5], ["F", "4e", 0, 0, 0.2737], ["F", "8h", 0.2864, 0.2864, 0]], "relaxed_in": "r²SCAN", "starting_structure": "a calculated one from the Materials Project"}, "ground_state": {"method": "r²SCAN", "program": "dft", "energy_above_hull_meV_per_atom": 3}, "notes_on_the_results": {"notes": ["By their coarse meshes of k-points, the list's energies can be several meV off.", "The lowest orders that were compared lie within 1 meV per magnetic atom of each other, so in this method the crystal would order only below about 10 K, if at all, unless other pairs of spins couple more strongly.", "Learned potentials relaxed some other structures of this formula and put them higher, and DFT didn't calculate them, so one may still be lower.", "Spins are opposed in half of the Pd–Pd pairs at 6.50 Å and in half at 6.66 Å. The spins form alternating (101) layers, 5.4 Å apart. With its spins parallel, the net moment is 1.00 μB per formula unit, which counts the spin outside the spheres too.", "This is the lowest state found from five collinear starts. The list's distances and energies, per Pd, are from rougher runs with fewer k-points, on the structure relaxed from parallel spins. With the full k-points, and relaxed only where that promised a gain, this state lies 0.9 meV per Pd below parallel spins. Relaxing this order promised next to no gain, so its structure is the one to which the parallel start relaxed. The list leaves out the state without moments, which lies at +394.", "Without a U, the gap in r²SCAN of a compound with moments on an open d shell can be several times too narrow."]}}